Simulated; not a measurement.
{"formula": "Pd2Pt3Ge2", "space_group": "C2/m", "property": "relaxed structure and formation energy", "method": {"name": "r²SCAN", "program": "our DFT code", "known_error": "On alloys and other crystals with few anions or none in our tests, it missed measured formation enthalpies by 0.05 eV per atom and volumes by 1.5% on average. Its competing phases and elements may have used any of our builds. Put on one zero, their energies agreed within 0.13 meV per atom in nine of ten, but about one magnetic run in fifty ended in another state."}, "notes": ["A learned potential took the relaxation's first steps, and DFT finished it. No distortion of lower symmetry was looked for, except any that an order of spins or orbitals brings, so the crystal may be unstable against one.", "The values with spin–orbit coupling rest on a further run, with no atom moved. All the others leave it out. In our tests on six compounds, our DFT code and VASP differed by 0.01 eV per atom on average in the coupling's effect on the formation energy.", "The hull is built from a list of measured and predicted phases of these elements, in the same method. Most of those were relaxed by a learned potential and then loosely by DFT, which in a few left the potential's cell as it was.", "In our tests the cohesive energies of 22 transition metals missed by 0.4 eV per atom on average, and a compound carries its elements' errors in proportion.", "The states at the Fermi level are averaged over about 0.1 eV.", "A label such as Pt1 counts that element's sites, in the structure's order.", "The formation energy is relative to fcc Pd (ferromagnetic in r²SCAN, unlike the real metal; the moments lower that metal by about 10 meV per Pd atom), fcc Pt and diamond Ge.", "Our list of phases has no other structure of this formula, so none was compared."], "values": {"formation_energy_eV_per_atom": -0.335, "energy_above_hull_meV_per_atom": 91, "cohesive_energy_eV_per_atom": 5.05, "band_gap_eV": 0.0, "states_at_fermi_level_per_eV_per_atom": 0.36, "unenhanced_sommerfeld_coefficient_mJ_per_K2_per_mol_of_atoms": 0.84, "density_g_per_cm3": 14.39, "volume_Å3_per_atom": 15.55, "magnetic_order": "none", "formation_energy_with_spin_orbit_eV_per_atom": -0.307, "band_gap_with_spin_orbit_eV": 0.0, "states_at_fermi_level_with_spin_orbit_per_eV_per_atom": 0.37, "dimensions_of_bonding": 3, "is_polar": false, "nearest_neighbours_Å": {"Pt–Ge": 2.51, "Pd–Ge": 2.54}, "neighbours": {"Pd": "4 Ge (2 at 2.54, 1 at 2.75 and 1 at 2.84 Å) and 8 Pt at 2.89 to 3.08 Å", "Pt1": "4 Ge at 2.56 Å, 2 Pt at 2.81 Å and 6 Pd (4 at 2.89 and 2 at 3.03 Å)", "Pt2": "3 Ge (1 at 2.51 and 2 at 2.52 Å), 4 Pt (1 at 2.62, 1 at 2.81 and 2 at 2.87 Å) and 5 Pd (2 at 3.00, 1 at 3.01 and 2 at 3.08 Å)", "Ge": "5 Pt (1 at 2.51, 2 at 2.52 and 2 at 2.56 Å) and 4 Pd (2 at 2.54, 1 at 2.75 and 1 at 2.84 Å)"}, "shortest_distances_of_other_pairs_Å": {"Pd–Pd": 3.43, "Ge–Ge": 3.47}, "lowest_mixture_of_other_formulas": [{"formula": "PdPtGe", "space_group": "P-62m", "share_of_atoms": 0.857, "formation_energy_eV_per_atom": -0.497, "structure_is_from": "Alexandria"}, {"formula": "Pt", "share_of_atoms": 0.143}], "energy_above_that_mixture_meV_per_atom": 91}, "structure": {"cell": {"a": 8.905, "b": 3.766, "c": 6.889, "beta": 109.56}, "sites": [["Pd", "4i", 0.3589, 0, 0.207], ["Pt", "2a", 0, 0, 0], ["Pt", "4i", 0.1211, 0, 0.432], ["Ge", "4i", 0.3302, 0, 0.7832]], "relaxed_in": "r²SCAN", "before_relaxation": {"source": "a calculated one from the Alexandria database", "space_group": "C2/m", "cell": {"a": 8.991, "b": 3.823, "c": 6.888, "beta": 109.38}, "sites": [["Pd", "4i", 0.3601, 0, 0.2075], ["Pt", "2a", 0, 0, 0], ["Pt", "4i", 0.1212, 0, 0.4326], ["Ge", "4i", 0.3294, 0, 0.7859]]}}, "notes_on_the_results": {"notes": ["No lower state came from starting with parallel or opposed spins."]}, "run_times": {"relaxation_and_ground_state": ["The learned potential PET-MAD, first guess at the structure, which DFT may not use (7 atoms): 13 s on 4 vCPUs (AMD EPYC).", "Our DFT code, r²SCAN single point, 7 runs (7 atoms): from 10 s (375 k-points, light settings) to 21 s (375 k-points, spin-polarised, light settings) on 4 vCPUs, summing to 1.8 min.", "Our DFT code, r²SCAN single point, 5 runs: from 10 s to 36 s (both of those: 14 atoms, 192 k-points, spin-polarised, light settings) on 16 vCPUs, summing to 1.8 min.", "Our DFT code, r²SCAN relaxation, 2 runs (7 atoms): 17 s (400 k-points, 7 steps) and 22 s (945 k-points, 6 steps) on 16 vCPUs (Intel Xeon).", "Our DFT code, r²SCAN single point with band energies (7 atoms, 480 k-points, bands at 516 k-points): 13 s on 16 vCPUs (Intel Xeon).", "Our DFT code, r²SCAN single point with density of states (7 atoms, 192 k-points, 1,536-point k-mesh for the density of states): 10 s on 16 vCPUs (Intel Xeon).", "Our DFT code, r²SCAN+SOC single point with density of states (7 atoms, 192 k-points, 1,536-point k-mesh for the density of states): 42 s on 16 vCPUs (Intel Xeon).", "Together these used 65 vCPU-minutes."]}}